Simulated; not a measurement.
{"subject": "Segregation of H as an interstitial to the coincidence interface of NiAl(110) with N-terminated wurtzite AlN(000-1)", "series": ["Guests as interstitials at the coincidence interface of NiAl(110) with N-terminated wurtzite AlN(000-1), in which the guest changes", "H as an interstitial at the interfaces of NiAl (CsCl type), in which the other material or the faces that meet changes"], "method": "Plane-wave PAW r²SCAN, at a cutoff of 510 eV, with no spin–orbit coupling, zero-point energy or entropy. The periodic cell has 196 sites and one guest for every 0.93 nm² of the interface, 8.1 Å from its images. Its size is fixed, and its second interface, whose atoms are held, is 14.2 Å away across the NiAl. The learned potential PET-MAD proposed forms at the interface from 78 starts. r²SCAN relaxed 10 of those forms, mostly the likeliest to be lowest. The perfect crystal, in a cell of 128 sites, was searched likewise. Throughout, the perfect crystal included, the guest is an added atom. It may prefer another sort of site, which isn't compared here. A guest beside a vacancy wasn't tried, and a large one may lie lower there. Nor was it tried on the sites of the AlN or inside that, where it may lie lower. Relaxations ran to 0.015 eV/Å, looser than the program's default, on 4 k-points with a Gaussian smearing of 0.25 eV. Each energy is a single point on 26 k-points, at a smearing of 0.15 eV, with a search for lower electronic states, extrapolated to no smearing. In those the program solves a few k-points and interpolates to the rest, which isn't its default, and the search's trials take a coarser mesh. The other cells' meshes are about as dense. The other methods are such single points on r²SCAN's lowest structures, scaled to their own volume of NiAl: PBEsol (480 eV, lengths × 0.9993) and RPBE (480 eV, lengths × 1.0186). Neighbours are an element's atoms up to 1.25 times as far as its nearest. A Bader charge is left out where the program warned that the basins are ill-defined. A segregation energy is a form's energy less that of the guest's lowest form in the perfect crystal, so a negative one means that the interface binds it. Whether the guest would dissolve or precipitate isn't tested.", "known_errors": "In our tests on 6 cases at interfaces, twice the area moved the lowest segregation energy by 0.04 eV on average (8% of the mean size, and at most 0.11 eV), and the change in the work of separation by 0.07 eV on average (8% of the mean size, and at most 0.18 eV). Harder searches on other potentials found a form over 0.05 eV lower, in the bulk or at the interface, in none of 20 random cases, and on the faces in 4 of 20. None of those tests had a compound wire or SiO2. An added guest in a conducting compound has many forms. ", "lab_check": "Too few measurements could be compared to pass or fail our segregation energies at interfaces. Against the only one, a loosely measured enthalpy at Al's interface with Al₂O₃, r²SCAN bound the guest too weakly, by 57% of the measured size.", "clean_interface": {"method": "r²SCAN", "surface_cells_of_wire_and_partner": [8, 11], "angle_between_their_shortest_lattice_vectors_deg": 12.4, "wire_strain_percent": 0, "partner_principal_strains_percent": [3.7, -2.7], "wire_thickness_A": 14.2, "partner_thickness_A": 10.3, "wire_atoms_in_a_full_layer": 16, "wire_atoms_added_at_the_interface": -4, "wires_outer_layers": [{"atoms": 12, "spacing_from_the_partners_first_layer_A": 1.84}], "pairs_across_the_interface": {"Al-Al": {"shortest_A": 2.65, "within_2.9_A": {"pairs_per_nm2": 6.5, "mean_A": 2.77}}, "Al-N": {"shortest_A": 1.88, "within_2.3_A": {"pairs_per_nm2": 7.5, "mean_A": 1.94}}, "Ni-Al": {"shortest_A": 2.72, "within_2.94_A": {"pairs_per_nm2": 5.4, "mean_A": 2.83}}, "Ni-N": {"shortest_A": 1.98, "within_2.34_A": {"pairs_per_nm2": 5.4, "mean_A": 2.03}}}, "work_of_separation_J_m2": 3.96, "parted_face": "The faces keep the interface's own arrangement or number of atoms, so they aren't both perfect.", "work_of_adhesion_against_a_perfect_face_J_m2": 3.44, "work_of_parting_one_layer_within_the_wire_J_m2": 3.42, "found_by": "learned potentials' searches over translations and the number of the wire's formula units, with the lowest forms relaxed in r²SCAN. The orientation and termination were chosen, and the interface was kept sharp.", "antisites": "The clean interface already has Ni on a site of the crystal's Al (2.8 Å from the plane). Sites here are named by their atoms in the clean cell. So a guest or vacancy in such an atom's place is really on the other sublattice, and its binding includes that antisite's removal, while the other element in its place restores the crystal's order."}, "in_the_perfect_crystal": [{"form": "interstitial", "r²SCAN": {"nearest_site_of_the_clean_cell_A": 1.43, "guest_to_neighbours_A": {"Ni": [1.57, 1.57], "Al": [2.06, 2.06, 2.06, 2.06]}, "guest_Voronoi_volume_A3": 6.7, "largest_move_of_the_host_A": 0.14, "guest_Bader_charge_e": -0.65}}], "at_the_interface": [{"form": "interstitial, 1.4 Å from the plane", "such_places_per_nm2": 1.08, "r²SCAN": {"nearest_site_of_the_clean_cell_A": 1.74, "guest_to_neighbours_A": {"Ni": [1.66, 1.67], "Al": [1.94, 2.21]}, "guest_Voronoi_volume_A3": 11.0, "largest_move_of_the_host_A": 0.16, "guest_Bader_charge_e": -0.49, "segregation_energy_eV": -0.88}}, {"form": "interstitial, 2.0 Å from the plane", "such_places_per_nm2": 1.08, "r²SCAN": {"nearest_site_of_the_clean_cell_A": 1.73, "guest_to_neighbours_A": {"Ni": [1.65, 1.66], "Al": [1.96]}, "guest_Voronoi_volume_A3": 12.3, "largest_move_of_the_host_A": 0.11, "guest_Bader_charge_e": -0.39, "segregation_energy_eV": -0.81}}, {"form": "interstitial, 1.7 Å from the plane", "such_places_per_nm2": 1.08, "r²SCAN": {"nearest_site_of_the_clean_cell_A": 1.63, "guest_to_neighbours_A": {"Ni": [1.52], "Al": [1.95, 2.01]}, "guest_Voronoi_volume_A3": 13.1, "largest_move_of_the_host_A": 0.12, "guest_Bader_charge_e": -0.5, "segregation_energy_eV": -0.7}}, {"form": "interstitial, 1.7 Å from the plane", "such_places_per_nm2": 1.08, "r²SCAN": {"nearest_site_of_the_clean_cell_A": 1.67, "guest_to_neighbours_A": {"Ni": [1.53], "Al": [1.94, 1.98]}, "guest_Voronoi_volume_A3": 13.1, "largest_move_of_the_host_A": 0.14, "segregation_energy_eV": -0.66}}, {"form": "interstitial, 1.1 Å from the plane", "such_places_per_nm2": 1.08, "r²SCAN": {"nearest_site_of_the_clean_cell_A": 1.69, "guest_to_neighbours_A": {"Ni": [1.72, 1.72, 1.82], "Al": [2.0, 2.21]}, "guest_Voronoi_volume_A3": 8.0, "largest_move_of_the_host_A": 0.29, "guest_Bader_charge_e": -0.47, "segregation_energy_eV": -0.61}}, {"form": "interstitial, 1.2 Å from the plane", "such_places_per_nm2": 1.08, "r²SCAN": {"nearest_site_of_the_clean_cell_A": 1.61, "guest_to_neighbours_A": {"Ni": [1.61, 1.62], "Al": [1.87, 1.91]}, "guest_Voronoi_volume_A3": 8.9, "largest_move_of_the_host_A": 0.25, "guest_Bader_charge_e": -0.65, "segregation_energy_eV": -0.58}}], "lowest_form": {"segregation_energy_eV": {"r²SCAN": -0.88, "PBEsol": -0.81, "RPBE": -0.77}, "agreement": "The methods agree on the sign. In r²SCAN, PBEsol and RPBE the interface binds the guest. They span 0.11 eV, or 12% of the largest."}, "cohesion": {"method": "The cell is parted between its two materials by 13 Å of vacuum, with a dipole correction, and relaxed. The change in the work of separation is the guest's energy on the faces less that in its lowest form at the interface (Rice and Wang's measure), so a positive one strengthens it and a negative one embrittles it. This is ideal brittle parting, with no plasticity, and it matters only as far as the guest gathers there. r²SCAN relaxed 10 of the potential's forms on the faces. The two materials stay joined at the cell's second interface.", "lab_check": "This sort missed its lab check, of the sign of a guest's effect on adhesion. With the guest in the lowest form that counted on either face, r²SCAN (in some cases r²SCAN+rVV10) had the right sign in 12 of 13 cases where it lowers a measured adhesion, and in 6 of 11 where it raises one (3 of 11 before we found values on oxides' faces unsound, and stopped counting them). With the guest kept on the wire's face those were 9 of 13 and 9 of 11. Most of the measurements are loose, and a bare face can be far more reactive than a real one.", "doubts": ["Some of these results are doubtful; see the notes after them."], "with_the_guest_on_the_face_of_the_wire": {"form": "added, 0.8 Å beyond the outermost plane of the face of NiAl", "r²SCAN": {"guest_to_neighbours_A": {"Ni": [1.57], "Al": [1.86]}, "largest_move_of_the_host_A": 0.12, "guest_Bader_charge_e": -0.53, "change_in_work_function_eV": -0.04, "segregation_energy_eV": -1.3}, "change_in_work_of_separation_eV_per_guest": {"r²SCAN": -0.42, "PBEsol": -0.34, "RPBE": -0.41}, "at_this_coverage": {"r²SCAN": {"J_m2": -0.07, "percent_of_the_clean_work": -1.8}}, "agreement": "The methods agree on the sign. In r²SCAN, PBEsol and RPBE it lowers the work of this parting, which isn't the easiest. They span 0.08 eV, or 19% of the largest."}, "with_the_guest_on_the_face_of_the_other_material": {"form": "added, 1.1 Å beyond the outermost plane of the face of AlN", "r²SCAN": {"guest_to_neighbours_A": {"N": [1.02]}, "largest_move_of_the_host_A": 0.14, "guest_Bader_charge_e": 0.37, "change_in_work_function_eV": -0.22, "segregation_energy_eV": -3.22}, "change_in_work_of_separation_eV_per_guest": {"r²SCAN": -2.35, "PBEsol": -2.41, "RPBE": -2.38}, "at_this_coverage": {"r²SCAN": {"J_m2": -0.41, "percent_of_the_clean_work": -10.2}}, "agreement": "The methods agree on the sign. In r²SCAN, PBEsol and RPBE it lowers the work of separation of the interface. They span 0.06 eV, or 2% of the largest."}, "notes_on_the_results": {"doubts": ["In r²SCAN, PBEsol and RPBE, on the faces, the cell without the guest is magnetic, and the guest can change its moments.", "The clean NiAl parts more easily within itself, so this isn't where the joint would break, and its own atoms may also gain by staying on the other face."]}}, "structure": {"about": "The lowest form at the interface, relaxed in r²SCAN, in Å, from the guest outwards. The interface is normal to z.", "cell": [[0.0, 8.099, 0.0], [-11.454, 0.0, 0.0], [0.233, -0.344, 24.457]], "atoms": "H 0.00 0.00 0.00; Ni 0.46 -0.59 -1.48; Ni 0.45 1.56 0.41; Al 1.67 -0.85 0.50; Al -1.04 1.32 -1.44; Al -0.45 -0.12 2.75; N 1.04 -1.28 2.26; Al 2.02 1.33 -1.47; N -0.08 1.65 2.36; Ni -2.21 -0.79 -1.75; Al -3.08 -0.56 0.38; N -2.26 -0.57 2.14; Al -0.79 -2.67 -1.57; Ni 3.31 1.10 0.49; Ni 0.55 3.35 -1.44; Al 2.00 -2.76 -1.45; Ni 0.60 1.28 -3.45; Ni 3.40 -0.77 -1.37; Al -0.76 -0.78 -3.61; Al -0.79 3.75 0.49; Al 1.65 2.07 2.95; Ni -3.54 1.20 -1.41; Al 2.08 3.38 0.53; N 3.06 0.93 2.46; Al 2.05 -0.76 -3.46; Al 2.74 -0.81 2.99; Al 0.65 -3.04 2.85; Ni -2.19 3.42 -1.38; Al -1.44 2.80 2.95; N -1.06 -3.58 2.21; Ni -2.24 1.22 -3.55; Al -3.45 2.66 0.48; Al -2.50 -2.36 2.78; Ni 3.58 -2.79 0.38; Ni 0.68 -2.85 -3.51; Al -3.58 0.65 2.88; N -3.21 2.44 2.36; N -0.43 -0.14 4.71; Al -3.58 -2.78 -1.47; Al -0.81 3.29 -3.50; N 2.01 3.84 2.38; Al 4.84 -0.85 0.67; Ni 3.55 3.32 -1.34; Ni -2.25 -2.81 -3.54; Ni 3.51 1.25 -3.42; N 4.12 -1.97 2.30; Al -3.70 -0.75 -3.54; Al 2.09 3.28 -3.44; Ni -5.11 0.89 0.45; Ni -5.00 -0.82 -1.42; Al 4.93 1.22 -1.41; N 1.66 2.08 4.85; Ni -4.85 -2.75 0.47; Al 0.95 -1.31 5.36; Al -0.08 1.61 5.37; N -4.26 -2.78 2.36; N 2.71 -0.86 4.86; Ni 3.51 -2.78 -3.42; Ni 0.68 -0.78 -5.55; N 0.62 -3.06 4.76; Al -0.80 1.25 -5.52; N -1.46 2.82 4.82; Al -2.15 -0.60 5.34; Al 4.78 1.39 2.97; N -2.48 -2.35 4.72; N -5.35 0.18 2.37; Al 5.04 -2.80 -1.44; Al -3.65 3.23 -3.41; N -3.53 0.61 4.78; Al 2.08 1.25 -5.46; Al 5.04 3.18 0.60; Ni -2.24 -0.79 -5.56; Al 4.93 -0.77 -3.43; Al 3.75 -3.74 2.93; Ni -4.99 3.23 -1.32; Ni -5.08 1.24 -3.39; Al -0.77 -2.81 -5.52; Al 3.04 0.91 5.42; Ni 0.67 3.24 -5.48; N 5.12 3.15 2.48; Al -5.56 -1.60 2.98; Al -1.12 -3.52 5.37; Al 2.10 -2.81 -5.50; Al -4.59 3.61 2.98; Ni 3.51 -0.76 -5.49; Al -3.20 2.36 5.41; Al -3.68 1.25 -5.52; Ni -5.08 -2.79 -3.49; Ni -2.26 3.28 -5.47; Al 4.96 3.28 -3.41; Al 1.99 3.85 5.38; N 4.80 1.36 4.87; Al 4.09 -2.04 5.44; N 3.74 -3.78 4.84; Al -3.67 -2.80 -5.53; Ni 3.53 3.26 -5.47; Al -4.22 -2.78 5.40; N 0.95 -1.29 7.27; N -0.09 1.64 7.28; Al 4.95 1.25 -5.46; Al -5.28 0.17 5.41; N -4.57 3.56 4.86; Ni -5.12 -0.78 -5.53; N -2.17 -0.57 7.25; N -5.62 -1.60 4.85; Al -0.78 -0.78 -7.54; Ni 0.65 1.26 -7.50; Al 2.09 -0.77 -7.53; Al -0.43 -0.11 7.85; Al 4.92 -2.80 -5.49; N 3.03 0.92 7.31; Ni -2.22 1.25 -7.56; Al 5.13 3.12 5.41; Ni 0.67 -2.80 -7.57; N -1.14 -3.50 7.27; Ni -5.10 3.29 -5.47; Al -0.78 3.27 -7.49; N -3.20 2.38 7.30; Al 1.65 2.11 7.88; Ni -2.21 -2.80 -7.52; Ni 3.51 1.25 -7.50; Al 2.69 -0.83 7.89; Al -3.66 -0.78 -7.54; Al 0.60 -3.05 7.84; Al 2.09 3.28 -7.50; N 1.98 3.87 7.28; Al -1.45 2.84 7.88; Al -2.50 -2.31 7.89; N 4.08 -2.01 7.33; Al -3.54 0.62 7.85; Ni 3.50 -2.80 -7.56; N -4.24 -2.75 7.30; Al -3.66 3.27 -7.51; N -5.29 0.18 7.30; Al 4.92 -0.77 -7.52; Ni -5.09 1.24 -7.54; Al 4.78 1.36 7.87; N 5.12 3.14 7.32; Al 3.73 -3.78 7.85; Ni -5.10 -2.80 -7.54; Al 4.94 3.27 -7.51; Ni 0.66 -0.75 -9.55; Al -0.80 1.24 -9.59; N -0.42 -0.15 9.75; Al -4.57 3.58 7.87; Ni -2.20 -0.80 -9.55; Al -5.62 -1.57 7.92; Al 2.06 1.25 -9.55; Al -0.74 -2.80 -9.59; Ni 0.64 3.26 -9.48; N 1.66 2.09 9.80; Ni 3.49 -0.75 -9.52; N 2.69 -0.86 9.80; N 0.59 -3.07 9.73; Al 2.07 -2.79 -9.64; Ni -2.18 3.27 -9.49; N -1.44 2.81 9.79; Al -3.63 1.24 -9.59; N -3.55 0.58 9.73; N -2.50 -2.33 9.80; Al 0.94 -1.34 10.34; Al -0.07 1.58 10.44; Al -3.63 -2.80 -9.55; Al -2.17 -0.55 10.37; Ni 3.48 3.28 -9.52; Ni -5.09 -0.78 -9.52; Al 4.94 1.25 -9.56; Al 3.03 0.90 10.47; N 4.77 1.35 9.77; Al -3.18 2.30 10.34; Al -1.12 -3.52 10.44; N 3.73 -3.81 9.74; Al 4.91 -2.79 -9.58; Al 1.98 3.88 10.34; Ni -5.07 3.28 -9.51; N -4.56 3.54 9.78; Al 4.07 -2.08 10.40; N -5.63 -1.59 9.83; Al -0.78 -0.78 -11.57; Al -4.24 -2.81 10.47; Ni 0.61 1.25 -11.60; Al -5.29 0.19 10.42; Al 2.11 -0.76 -11.59; Al 5.12 3.11 10.27; Al -0.78 3.27 -11.53; Ni -2.22 1.20 -11.75; Ni -2.16 -2.83 -11.57; Ni 3.46 1.27 -11.55; Al -3.66 -0.79 -11.54; Al 2.07 3.26 -11.52; Ni 0.68 -2.78 -11.82; Al -3.63 3.28 -11.48; Ni 3.52 -2.78 -11.71; Al 4.95 -0.77 -11.55; Ni -5.09 1.24 -11.62; Ni -5.04 -2.79 -11.53; Al 4.95 3.27 -11.47"}, "run_times": ["relaxations with the learned potential PET-MAD, which propose the guest's sites, 4 runs (128 to 196 atoms): 160 to 615 s each on 16 vCPUs (AMD EPYC, Intel Xeon).", "r²SCAN relaxation, 14 runs (128 to 197 atoms): 128 to 1,006 s each on 8 vCPUs (AMD EPYC, Intel Xeon).", "r²SCAN single point, with a search for lower electronic states, in the DFT code (128 atoms): 36 s on one H200.", "r²SCAN single point, with a search for lower electronic states, in the DFT code, 12 runs (129 to 197 atoms): 39 to 186 s each on one H100.", "PBEsol stresses of the perfect crystal, for its lattice, in the DFT code (2 atoms): 5 s on 16 vCPUs (AMD EPYC).", "PBEsol single point, with a search for lower electronic states, in the DFT code, 2 runs (128 to 129 atoms): 19 to 20 s each on one H200.", "RPBE stresses of the perfect crystal, for its lattice, in the DFT code (2 atoms): 7 s on 16 vCPUs (AMD EPYC).", "RPBE single point, with a search for lower electronic states, in the DFT code, 8 runs (128 to 197 atoms): 23 to 127 s each on one H100.", "PBEsol single point, with a search for lower electronic states, in the DFT code, 6 runs (196 to 197 atoms): 24 to 112 s each on one H100.", "r²SCAN relaxation, 12 runs (196 to 197 atoms): 27 to 87 s each on one H100."]}